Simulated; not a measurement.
{"formula": "Au4InGe", "space_group": "C2/m", "property": "Mössbauer parameters", "of": {"nucleus": "197Au"}, "method": {"name": "r²SCAN", "program": "dft", "known_error": "Those of linear gold(I) were 11 to 38% too small, and those of square-planar gold(III) up to 1.9 mm/s off, most of all where the measured one is near zero."}, "notes": ["Spin–orbit coupling is left out, which can move the gradients at and beside Au and In. In our tests it moved some heavy elements' by next to nothing, and Bi's in Bi₂Se₃ by over half."], "values": {"sites": {"Au1": {"isomer_shift_mm_per_s": null, "quadrupole_splitting_mm_per_s": 2.09, "Vzz_1e21_V_per_m2": 19.3, "asymmetry": 0.34, "Vzz_axis": "at 63° to its shortest bond (to Ge)"}, "Au2": {"isomer_shift_mm_per_s": null, "quadrupole_splitting_mm_per_s": -1.42, "Vzz_1e21_V_per_m2": -13.0, "asymmetry": 0.41, "Vzz_axis": "at 16° to its shortest bond (to Ge)"}, "Au3": {"isomer_shift_mm_per_s": null, "quadrupole_splitting_mm_per_s": -1.56, "Vzz_1e21_V_per_m2": -14.1, "asymmetry": 0.51, "Vzz_axis": "towards a neighbouring Au"}}}, "structure": {"cell": {"a": 10.748, "b": 7.475, "c": 6.096, "beta": 99.39}, "sites": [["Au", "4g", 0, 0.1871, 0], ["Au", "4i", 0.2247, 0, 0.1855], ["Au", "8j", 0.1226, 0.2924, 0.4337], ["In", "4i", 0.1712, 0, 0.7255], ["Ge", "4i", 0.4558, 0, 0.1943]], "relaxed_in": "r²SCAN", "starting_structure": "a calculated one from the Alexandria database"}, "ground_state": {"method": "r²SCAN", "program": "dft", "energy_above_hull_meV_per_atom": 69, "magnetic_order": "none"}, "notes_on_the_results": {"notes": ["The parameters are for atoms at rest. Velocities are for the γ ray of 77.3 keV. The splitting has the sign of eQVzz, for the ground level's tabulated quadrupole moment Q of +547 mb (Stone, IAEA, INDC(NDS)-0833, 2021). A site's number counts its element's sites in the structure's order.", "At Au1 the isomer shift comes out as +1.22 mm/s.", "At Au2 the isomer shift comes out as +1.47 mm/s.", "At Au3 the isomer shift comes out as +1.72 mm/s.", "By Löwdin's projections in the DFT code, Au1's d orbitals hold 9.68 electrons, and dxy + dx²−y² − (dxz + dyz)/2 − dz² is −0.02, with z along the axis of Vzz; Au2's d orbitals hold 9.70 electrons, and dxy + dx²−y² − (dxz + dyz)/2 − dz² is +0.08, with z along the axis of Vzz; Au3's d orbitals hold 9.68 electrons, and dxy + dx²−y² − (dxz + dyz)/2 − dz² is +0.04, with z along the axis of Vzz. These counts move charge from anions to cations, so they compare only between sites with like neighbours, and to about 0.03 electron. A positive imbalance makes Vzz more positive, but uneven p orbitals, which aren't counted, often outweigh it.", "The isomer shift is against a source in Pt, from the density at the nucleus by a straight line that is fitted to the measured shifts of 12 sites. It misses those by nearly a fifth of their range, so the shift isn't given as a value."]}, "run_times": {"this_property": ["r²SCAN single point with electric field gradients (12 atoms, 864 k-points): 84 s on 16 vCPUs (Intel Xeon).", "r²SCAN single point with electric field gradients on a coarser k-mesh as a check (12 atoms, 392 k-points): 2.4 min on 4 vCPUs (Intel Xeon).", "r²SCAN single point (12 atoms, 392 k-points): 31 s on 16 vCPUs (Intel Xeon).", "Together these used 40 vCPU-minutes."]}}